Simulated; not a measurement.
{"formula": "TbP5O14", "space_group": "P2_1/c", "property": "electric field gradients and quadrupole couplings", "method": {"name": "r²SCAN", "program": "our DFT code", "known_error": "In our tests on 74 crystals, 83 quadrupole couplings of various elements lay typically 10% from the measured ones, and within 25% four times in five, though small ones can be far off."}, "notes": ["The gradients are for atoms at rest. Vzz is the tensor's principal value of largest size. A coupling is the size of eQVzz/h, for the isotope's tabulated quadrupole moment Q (Stone, IAEA, INDC(NDS)-0833, 2021). A site's number counts its element's sites in the structure's order.", "Any hyperfine field from the 4f moments of Tb is left out.", "The remaining notes are on the crystal's structure and ground state.", "Tb is calculated as trivalent, with its 4f electrons held in the core, so their moment and levels are left out. Its PAW file is pslibrary's, regenerated with an added f projector that was set by agreement with VASP.", "Tb's filled 4f level can really lie above the anions' bands, and narrow the gap greatly.", "The gap in r²SCAN is usually too narrow, unless a real 4f level lies inside it."], "caution": "Some of these results are doubtful; see the notes after them.", "structure": {"cell": {"a": 8.728, "b": 8.876, "c": 12.895, "beta": 90.62}, "sites": [["Tb", "4e", 0.2224, 0.1906, 0.0015], ["P", "4e", 0.0098, 0.5068, 0.7008], ["P", "4e", 0.1835, 0.7438, 0.5001], ["P", "4e", 0.2522, 0.5461, 0.1657], ["P", "4e", 0.2747, 0.5514, 0.8355], ["P", "4e", 0.492, 0.0034, 0.8295], ["O", "4e", 0.0293, 0.687, 0.9938], ["O", "4e", 0.0859, 0.1192, 0.8539], ["O", "4e", 0.0892, 0.1174, 0.1476], ["O", "4e", 0.087, 0.5695, 0.2079], ["O", "4e", 0.1316, 0.6015, 0.7691], ["O", "4e", 0.2084, 0.5795, 0.4992], ["O", "4e", 0.2656, 0.0975, 0.3838], ["O", "4e", 0.2782, 0.0947, 0.609], ["O", "4e", 0.2756, 0.6934, 0.1011], ["O", "4e", 0.2941, 0.6864, 0.9122], ["O", "4e", 0.3605, 0.5791, 0.26], ["O", "4e", 0.4139, 0.5824, 0.7635], ["O", "4e", 0.4156, 0.1163, 0.1211], ["O", "4e", 0.4211, 0.1255, 0.8902]], "relaxed_in": "r²SCAN", "starting_structure": "a calculated one from the Materials Project"}, "values": {"sites": {"Tb": {"Vzz_1e21_V_per_m2": null}, "P1": {"Vzz_1e21_V_per_m2": -8.51, "asymmetry": 0.52}, "P2": {"Vzz_1e21_V_per_m2": -8.74, "asymmetry": 0.48}, "P3": {"Vzz_1e21_V_per_m2": -5.12, "asymmetry": 0.21}, "P4": {"Vzz_1e21_V_per_m2": -5.2, "asymmetry": 0.25}, "P5": {"Vzz_1e21_V_per_m2": -9.27, "asymmetry": 0.62}, "O1": {"Vzz_1e21_V_per_m2": 8.63, "asymmetry": 0.17, "Vzz_axis": "towards a neighbouring P", "isotope": "17O", "quadrupole_coupling_size_MHz": 5.34, "highest_NQR_line_MHz": 1.59}, "O2": {"Vzz_1e21_V_per_m2": 8.75, "asymmetry": 0.1, "Vzz_axis": "towards a neighbouring P", "isotope": "17O", "quadrupole_coupling_size_MHz": 5.42, "highest_NQR_line_MHz": 1.62}, "O3": {"Vzz_1e21_V_per_m2": 8.7, "asymmetry": 0.04, "Vzz_axis": "towards a neighbouring P", "isotope": "17O", "quadrupole_coupling_size_MHz": 5.39, "highest_NQR_line_MHz": 1.62}, "O4": {"Vzz_1e21_V_per_m2": 13.7, "asymmetry": 0.36, "Vzz_axis": "at 21° to its shortest bond (to P)", "isotope": "17O", "quadrupole_coupling_size_MHz": 8.49, "highest_NQR_line_MHz": 2.49}, "O5": {"Vzz_1e21_V_per_m2": 13.4, "asymmetry": 0.39, "Vzz_axis": "at 22° to its shortest bond (to P)", "isotope": "17O", "quadrupole_coupling_size_MHz": 8.29, "highest_NQR_line_MHz": 2.42}, "O6": {"Vzz_1e21_V_per_m2": 9.06, "asymmetry": 0.09, "Vzz_axis": "towards a neighbouring P", "isotope": "17O", "quadrupole_coupling_size_MHz": 5.61, "highest_NQR_line_MHz": 1.68}, "O7": {"Vzz_1e21_V_per_m2": 8.57, "asymmetry": 0.04, "Vzz_axis": "towards a neighbouring P", "isotope": "17O", "quadrupole_coupling_size_MHz": 5.31, "highest_NQR_line_MHz": 1.59}, "O8": {"Vzz_1e21_V_per_m2": 8.58, "asymmetry": 0.02, "Vzz_axis": "towards a neighbouring P", "isotope": "17O", "quadrupole_coupling_size_MHz": 5.31, "highest_NQR_line_MHz": 1.59}, "O9": {"Vzz_1e21_V_per_m2": 13.4, "asymmetry": 0.42, "Vzz_axis": "at 24° to its shortest bond (to P)", "isotope": "17O", "quadrupole_coupling_size_MHz": 8.29, "highest_NQR_line_MHz": 2.41}, "O10": {"Vzz_1e21_V_per_m2": 13.7, "asymmetry": 0.36, "Vzz_axis": "at 23° to its shortest bond (to P)", "isotope": "17O", "quadrupole_coupling_size_MHz": 8.47, "highest_NQR_line_MHz": 2.48}, "O11": {"Vzz_1e21_V_per_m2": 14.4, "asymmetry": 0.25, "Vzz_axis": "at 18° to its shortest bond (to P)", "isotope": "17O", "quadrupole_coupling_size_MHz": 8.94, "highest_NQR_line_MHz": 2.65}, "O12": {"Vzz_1e21_V_per_m2": 14.5, "asymmetry": 0.25, "Vzz_axis": "at 18° to its shortest bond (to P)", "isotope": "17O", "quadrupole_coupling_size_MHz": 8.98, "highest_NQR_line_MHz": 2.66}, "O13": {"Vzz_1e21_V_per_m2": 9.0, "asymmetry": 0.19, "Vzz_axis": "towards a neighbouring P", "isotope": "17O", "quadrupole_coupling_size_MHz": 5.57, "highest_NQR_line_MHz": 1.66}, "O14": {"Vzz_1e21_V_per_m2": 9.0, "asymmetry": 0.21, "Vzz_axis": "towards a neighbouring P", "isotope": "17O", "quadrupole_coupling_size_MHz": 5.57, "highest_NQR_line_MHz": 1.66}}}, "ground_state": {"method": "r²SCAN", "program": "our DFT code", "energy_above_hull_meV_per_atom": 0, "magnetic_order_without_4f_moments": "none"}, "notes_on_the_results": {"notes": ["In 10²¹ V/m², Vzz comes out as −9.81 (asymmetry 0.95) at Tb. That isn't given as a value, since the 4f electrons are frozen as a round shell, which leaves out their own gradient.", "By Löwdin's projections, O11's p orbital along the axis of Vzz holds 1.47 electrons, and the two across it 1.81 each on average; O12's p orbital along the axis of Vzz holds 1.47 electrons, and the two across it 1.81 each on average; O4's p orbital along the axis of Vzz holds 1.48 electrons, and the two across it 1.80 each on average. These counts move charge from anions to cations, so they compare only between sites with like neighbours, and to about 0.03 electron. In our tests such counts followed large changes of a gradient, but not always those of about 10%.", "Where the asymmetry is near 1, Vzz's sign and axis say little."]}, "run_times": {"this_property": ["Our DFT code, r²SCAN single point with electric field gradients (80 atoms, 36 k-points): 47 s on 16 vCPUs (AMD EPYC).", "Our DFT code, r²SCAN single point (80 atoms, 36 k-points): 65 s on 16 vCPUs (AMD EPYC).", "Together these used 30 vCPU-minutes."]}}